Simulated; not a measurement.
{"formula": "Sc4Ir2PdGa", "space_group": "R-3m", "property": "Bader charges", "method": {"name": "r²SCAN, with Bader's analysis of the density", "program": "our DFT code", "known_error": "In our tests on over 100 crystals, our DFT code's and VASP's mean charges of an element differed by 0.01 e in the median, and by about 0.3 e at most, in perchlorates, where our DFT code's match a calculation with all the electrons."}, "notes": ["A Bader charge is not an oxidation state: in a salt it's usually smaller, and in an alloy it also counts how the atoms share the space.", "Our own script averages the atoms' charges, and gives any maximum of the density on a bond between two like atoms of a non-metal or metalloid to those atoms.", "Electrons between the atoms, as in an electride, count as an atom's unless the density has a maximum there.", "The values leave out spin–orbit coupling."], "structure": {"cell": {"a": 4.61, "c": 22.676}, "sites": [["Sc", "6c", 0, 0, 0.1234], ["Sc", "6c", 0, 0, 0.3737], ["Ir", "6c", 0, 0, 0.249], ["Pd", "3a", 0, 0, 0], ["Ga", "3b", 0, 0, 0.5]], "relaxed_in": "r²SCAN", "starting_structure": "a calculated one from the Alexandria database"}, "values": {"mean_charges_e": {"Sc": 1.6, "Ir": -2.16, "Pd": -1.24, "Ga": -0.82}, "mean_basin_volumes_Å3": {"Sc": 10.3, "Ir": 27.9, "Pd": 21.9, "Ga": 20.3}}, "ground_state": {"method": "r²SCAN", "program": "our DFT code", "energy_above_hull_meV_per_atom": 27, "magnetic_order": "none"}, "run_times": {"this_property": ["Our DFT code, r²SCAN single point with Bader charges (8 atoms, 864 k-points): 31 s on 4 vCPUs (AMD EPYC)."]}}